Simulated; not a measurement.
{"formula": "Sr2PtCuP2", "space_group": "P-6m2", "property": "optical response and colour of a metal", "method": {"name": "r²SCAN", "program": "dft", "known_error": "In our tests on 21 metals, its reflectance near 633 nm missed the measured one by 4 percentage points in the median, but by 19 to 28 in copper, TiN and AuAl₂, and in an earlier test by 38 in VN."}, "notes": ["The spectrum is that of independent particles, without local fields or spin–orbit coupling. The free electrons' damping isn't calculated, but taken as 0.1 eV. The transitions between bands are smeared by 0.1 eV, and their lifetimes, which would smooth peaks and dips, are left out.", "A reflectance is a flat surface's at normal incidence, and the colour is that of its mirror reflection in daylight. They and ε are means over polarisations. The film is free-standing and has that mean ε, and the sunlight is AM1.5G. The sphere is far smaller than the wavelength, and a value for a range is a mean over photon energy. The dip is the lowest clear local minimum from 390 to 750 nm, and its place is only rough.", "The lowest plasmon is taken as the first energy at which ε₁ rises through zero with an ε₂ under 2, or under 5 if that zero is sharp. The strongest peak of energy loss can lie far higher. Over 8 eV ε₁ often grazes zero, so the plasmon can be many eV wide, and another zero could have counted. Its energy hasn't been tested against measurement."], "structure": {"cell": {"a": 4.093, "c": 8.845}, "sites": [["Sr", "2g", 0, 0, 0.2523], ["Pt", "1c", "1/3", "2/3", 0], ["Cu", "1f", "2/3", "1/3", 0.5], ["P", "1d", "1/3", "2/3", 0.5], ["P", "1e", "2/3", "1/3", 0]], "relaxed_in": "r²SCAN", "starting_structure": "a calculated one from the Open Quantum Materials Database"}, "values": {"unscreened_plasma_energy_of_free_electrons_eV": 3.73, "least_unscreened_plasma_energy_over_polarisations_eV": 0.44, "polarisation_of_plasmon_and_onset": "across c", "lowest_plasmon_eV": 14.08, "interband_onset_eV": null, "reflectance_percent": {"450 nm": 29, "550 nm": 37, "633 nm": 33, "650 nm": 34}, "permittivity_at_633_nm": {"ε1": 3.3, "ε2": 5.9}, "dip_in_reflectance": {"wavelength_nm": 460, "reflectance_percent": 29}, "interband_ε2": {"0.5 eV": 7.1, "0.75 eV": 0.48, "1 eV": 4.7, "1.25 eV": 15, "1.5 eV": 16, "2 eV": 6.1, "3 eV": 7.7, "5 eV": 6.2}, "colour_CIELAB": {"L*": 66, "a*": -5, "b*": 6, "C*": 8}, "sunlight_absorbed_by_an_opaque_piece_percent": 58, "daylight_through_a_10_nm_film_percent": 49, "width_of_hyperbolic_range_eV": 0.59, "absorption_of_a_small_sphere_in_water_um2_per_um3": {"400 to 700 nm": 19, "700 to 1350 nm": 6.7}, "mean_interband_ε2_from_800_to_2500_nm": 7.9}, "ground_state": {"method": "r²SCAN", "program": "dft", "energy_above_hull_meV_per_atom": 8, "magnetic_order": "none"}, "notes_on_the_results": {"notes": ["The free electrons' plasma energy is 3.73 eV (4.6 across c and 0.4 along c). The plasmon is given for light polarised across c, where the crystal conducts best. That polarisation's ε₁ first rises through zero at 0.97 eV, but with an ε₂ of 7.5 that is too damped to count as a plasmon. The lowest zero that is sharp, or has little loss, is the plasmon at 14.08 eV.", "Up to 8 eV, the mean ε₂ of the transitions between bands has local peaks of 15 at 1.4 eV, 8.0 at 2.2 eV and 7.5 at 4.6 eV. For light polarised across c, the ε₂ of the transitions between bands is already over 1 at 0.3 eV, the lowest energy that is looked at, so no onset is given. A clear window, in which it stays under 1 just above the plasmon, is looked for only where the plasmon lies under 5 eV.", "At 633 nm, depending on the polarisation, it reflects 36% across c and 27% along c, a contrast of 9 points.", "Between 0.5 and 5 eV, a small sphere of it in water absorbs with its most prominent peak at 1.84 eV, where its cross-section for each volume is 21 μm² per μm³ and ε is −3.2 + 6.7i for the polarisation that absorbs most. By 5 eV that cross-section has risen further, to 52. The sphere's plasmon needs ε₁ near −3.5 and a small ε₂.", "From 0.3 eV, the lowest energy that is looked at, to 0.89 eV the crystal is hyperbolic: ε₁ is negative for one polarisation and positive for another, and in both larger in size than ε₂. The loss matters least at 0.72 eV, where ε is −26 + 6.4i across c and 10 + 0.10i along c. Its upper end is set by the negative ε₁, and just beyond it ε is −5.0 + 5.4i across c."]}, "run_times": {"this_property": ["r²SCAN single point with independent-particle optics (6 atoms, 605 k-points, 52 empty bands, k·p interpolation between the k-points): 15 min on 4 vCPUs (AMD EPYC)."]}}